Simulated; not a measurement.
{"material": "amorphous Ta₅₀Ti₄₂Nb₈ oxide", "nominal_atomic_percent": {"Nb": 2.43, "O": 69.6, "Ta": 15.2, "Ti": 12.77}, "how_its_cells_were_made": "The learned potential PET-MAD-S 1.6 cooled 6 melts of about 102 atoms (starting temperature 3800 to 4300 K) at 84 to 95 K/ps, with its pressure corrected to DFT's, to 45% of their starting temperature, and then to 300 K in a few ps. VASP, in r²SCAN+rVV10 without spin, then relaxed each glass's atoms and volume at 0 K. Springs kept the hot anions from pairing. So fast a quench leaves more disorder than a real glass has, and the composition may really crystallise or unmix.", "cell": "Number 4 of 6. One cell's values scatter about the glass's.", "atoms_in_the_cell": {"Nb": 3, "O": 71, "Ta": 15, "Ti": 13}, "structure": {"method": "A learned potential's quench, last relaxed in r²SCAN+rVV10 by our DFT code.", "cubic_cell_side_angstrom": 10.956, "positions_angstrom": {"Nb": [[8.94, 8.82, 6.26], [5.15, 9.43, 1.11], [5.47, 3.12, 0.61]], "O": [[2.77, 3.18, 8.11], [2.86, 1.94, 5.74], [1.97, 3.98, 10.48], [9.23, 8.79, 3.06], [7.1, 2.39, 10.9], [9.79, 9.41, 9.79], [3.7, 4.31, 1.41], [7.68, 0.33, 3.39], [0.92, 9.92, 1.16], [8.03, 8.54, 0.66], [9.72, 5.49, 3.41], [8.72, 2.53, 7.93], [0.73, 3.87, 1.96], [3.86, 0.92, 8.21], [10.79, 4.15, 8.81], [3.9, 2.05, 0.41], [1.22, 9.29, 9.72], [2.4, 7.7, 6.55], [5.66, 2.4, 4.89], [0.72, 6.31, 9.72], [2.06, 5.42, 3.9], [4.82, 8.28, 5.57], [9.36, 6.96, 9.38], [5.45, 3.79, 6.96], [6.31, 4.9, 0.99], [1.86, 9.37, 4.05], [4.1, 3.96, 4.0], [10.81, 8.36, 7.32], [0.61, 7.23, 4.93], [4.51, 8.9, 8.07], [1.11, 5.0, 6.86], [7.27, 4.14, 4.36], [0.99, 1.43, 0.52], [3.54, 9.81, 1.94], [7.52, 6.8, 2.78], [6.55, 10.61, 1.2], [3.16, 6.12, 8.58], [9.61, 1.13, 9.93], [6.91, 9.98, 9.24], [5.54, 7.61, 1.01], [4.39, 0.13, 4.19], [6.71, 6.11, 5.48], [2.62, 2.03, 2.8], [9.85, 3.87, 5.34], [5.09, 3.71, 9.7], [8.83, 2.88, 2.69], [8.72, 5.22, 7.03], [5.93, 9.02, 3.22], [9.1, 7.13, 5.24], [1.13, 0.75, 9.07], [1.86, 10.55, 6.66], [3.9, 5.75, 5.94], [0.49, 7.49, 2.26], [10.37, 9.65, 5.26], [8.74, 10.53, 7.19], [7.02, 7.02, 9.96], [4.53, 10.11, 10.39], [7.36, 8.98, 5.18], [6.24, 1.51, 8.45], [5.85, 6.34, 7.86], [8.01, 7.97, 7.73], [5.91, 2.37, 2.37], [0.4, 2.2, 6.91], [9.12, 5.81, 0.89], [5.08, 6.19, 3.57], [9.59, 10.91, 1.12], [8.0, 1.75, 5.5], [8.23, 4.7, 9.46], [2.99, 7.21, 1.91], [6.08, 10.85, 6.53], [9.78, 3.58, 0.17]], "Ta": [[3.83, 1.96, 4.22], [8.31, 10.04, 2.01], [2.13, 2.74, 1.05], [1.13, 9.05, 5.82], [5.56, 9.85, 5.0], [7.21, 6.52, 0.87], [0.13, 10.85, 10.54], [5.48, 4.52, 5.23], [1.99, 1.33, 7.54], [3.49, 5.6, 2.72], [7.63, 1.06, 7.14], [1.9, 8.83, 2.25], [1.78, 4.8, 8.83], [7.35, 2.18, 3.65], [4.25, 7.15, 7.37]], "Ti": [[6.46, 7.35, 4.08], [8.67, 2.62, 9.96], [8.65, 5.25, 5.13], [9.89, 5.34, 10.1], [5.13, 10.49, 8.75], [8.04, 8.68, 9.7], [7.66, 6.12, 8.29], [10.22, 7.27, 3.53], [9.93, 4.18, 1.98], [1.92, 6.03, 5.62], [4.73, 2.74, 8.29], [10.17, 3.54, 7.08], [0.1, 8.06, 9.13]]}}, "density": {"method": "The volume that VASP's r²SCAN+rVV10 gave after the learned potential's quench.", "known_error": "It was 4% from the measured density (root mean square) in 45 oxide glasses and dense films.", "g_per_cm3": 6.0}, "thermal_conductivity": {"method": "Calculated by the harmonic theory of Allen and Feldman, in r²SCAN+rVV10 without spin, by our plane-wave PAW DFT code. That relaxed the cell's atoms again at its volume, to 0.003 eV/Å, and found its force constants by perturbation theory, at 500 eV and Γ. They were interpolated to 4×4×4 wavevectors, with the long-ranged forces of the Born charges. A mode's diffusivity sums its couplings to the others by the heat flux, and we gave that sum's delta function a Gaussian's standard deviation of 1.1 meV, which is four spacings of the lower half of the modes. The modes have Bose–Einstein statistics, and the structure is frozen at every temperature. Anharmonicity, the long free paths of sound waves, any electrons' heat and a film's interfaces are left out.", "known_error": "It usually reads low, and it failed its check on films. For about 55 bulk oxide glasses at room temperature, it gave a median 0.8 of the measured value, and 0.65 to 1.1 for eight in ten. About a quarter of those were measured as diffusivities, which we multiplied by our own heat capacities. For 19 oxide and nitride films the median was 0.8 too, but that range was 0.5 to 1.6, and it predicted the changes between one laboratory's films no better than assuming none. In–Zn and In–Ga–Zn oxides read 0.45 to 0.75, and no oxide of Hf or Zr could be checked. Other temperatures are nearly unchecked, and the cold values can be much lower still, as Si₃N₄'s was at 100 K.", "at_300_k_w_per_m_k": 0.853, "along_x_y_and_z_at_300_k_w_per_m_k": [0.825, 0.825, 0.909], "by_temperature_w_per_m_k": {"100 K": 0.415, "150 K": 0.586, "200 K": 0.706, "250 K": 0.791, "300 K": 0.853, "400 K": 0.932, "500 K": 0.978, "600 K": 1.01}}, "dielectric_response": {"method": "Perturbation theory in r²SCAN+rVV10 by our DFT code, on a shifted 2×2×2 mesh, with the ions' part from the harmonic modes at Γ. One soft mode can dominate that part in a cell.", "known_error": "These weren't themselves checked against measurements. In 356 oxide cells both constants were a median 2% above those of a method in VASP, whose static constant erred by about 25% against measured oxides. That one was 1.6 to 1.8 times too high for five of nine films with much La or Zr, and only 0.4 to 0.6 of the four highest measured constants, those of Nb₂O₅, SrTa₂O₆, LaLuO₃ and a bismuth borate.", "electronic_dielectric_constant": 4.89, "static_dielectric_constant": 26.0, "mean_born_charges_e": {"Nb": 6.73, "O": -2.64, "Ta": 6.74, "Ti": 5.1}}, "run_times": ["r²SCAN+rVV10 relaxation, perturbation theory with a field and Allen–Feldman sums in our DFT code (102 atoms): 602 s on 16 vCPUs (AMD EPYC)."]}